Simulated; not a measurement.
{"formula": "K3SbS4", "space_group": "Cmc2_1", "property": "Seebeck coefficient against doping and temperature", "of": {"carriers": "electrons"}, "method": {"name": "Boltzmann equation at a constant relaxation time, on HSE06's bands with spin–orbit coupling, as our own script fitted them to its levels and r²SCAN's", "program": "The DFT code and BoltzTraP2 26.3.1", "known_error": "In our only tests with gaps over 1 eV in r²SCAN, on three oxides and TiCoSb, whose gaps reach 2.2 eV, it fell short of all 14 measured coefficients, typically by a third."}, "notes": ["BoltzTraP2 interpolated the bands from 60 k-points that symmetry leaves distinct, and misses further points near the edges by about 2 meV.", "Each mass is that of one parabolic band with as many electrons and the same conductivity or Seebeck coefficient.", "The values without an axis are for grains of all orientations side by side.", "While one sign of carrier conducts, the coefficient depends on how the relaxation time changes with energy, and not on its length. The second set of values has scattering in proportion to the density of states, which in doped crystals missed measurements by more, nearly always falling short, and sometimes had the wrong sign.", "The highest power factor is sought among the dopings of 10¹⁷ to 10²¹ per cm³ that give the coefficient the carriers' own sign, and leave the Fermi level within 0.5 eV of the gap.", "Doping only moves the Fermi level in the static crystal's bands, which is crude at 10²¹ per cm³. Phonon drag and polarons are left out, and whether the crystal can be so doped or so heated isn't calculated.", "The remaining notes are on the crystal's structure and ground state.", "The gap in r²SCAN+rVV10 is typically 20 to 30% too narrow, by our tests."], "values": {"net_doping_per_cm3": [1e+18, 1e+19, 1e+20, 1e+21], "seebeck_coefficient_microvolt_per_K": {"300 K": [-480, -291, -137, -39], "600 K": [-613, -416, -229, -74], "900 K": [-679, -481, -286, -102]}, "seebeck_coefficient_with_scattering_by_density_of_states_microvolt_per_K": {"300 K": [-371, -182, -55, 42], "600 K": [-512, -316, -135, 9], "900 K": [-598, -400, -206, -29]}, "seebeck_coefficient_by_axis_microvolt_per_K": {"a": {"300 K": [-480, -290, -137, -37], "600 K": [-613, -416, -229, -73], "900 K": [-678, -480, -285, -101]}, "b": {"300 K": [-480, -291, -137, -39], "600 K": [-613, -416, -229, -74], "900 K": [-679, -481, -285, -101]}, "c": {"300 K": [-481, -292, -138, -40], "600 K": [-614, -417, -230, -75], "900 K": [-680, -481, -286, -102]}}, "conductivity_over_relaxation_time_1e18_per_ohm_m_s": {"300 K": [0.036, 0.35, 2.9, 13], "600 K": [0.02, 0.19, 1.7, 9.0], "900 K": [0.01, 0.1, 0.97, 6.2]}, "conductivity_over_relaxation_time_by_axis_1e18_per_ohm_m_s": {"a": {"300 K": [0.036, 0.35, 2.8, 13], "600 K": [0.019, 0.19, 1.7, 8.8], "900 K": [0.01, 0.1, 0.95, 6.0]}, "b": {"300 K": [0.037, 0.36, 2.9, 13], "600 K": [0.02, 0.2, 1.8, 9.2], "900 K": [0.01, 0.1, 0.98, 6.2]}, "c": {"300 K": [0.036, 0.35, 2.9, 13], "600 K": [0.02, 0.19, 1.7, 9.1], "900 K": [0.01, 0.1, 0.97, 6.2]}}, "fermi_level_above_the_conduction_band_bottom_eV": {"300 K": [-0.07, -0.01, 0.07, 0.2], "600 K": [-0.24, -0.12, 0.01, 0.16], "900 K": [-0.45, -0.27, -0.09, 0.11]}, "conductivity_mass_in_electron_masses": {"300 K": [0.78, 0.8, 0.98, 2.1], "600 K": [1.4, 1.5, 1.6, 3.1], "900 K": [2.7, 2.7, 2.9, 4.6]}, "seebeck_mass_in_electron_masses": {"300 K": [0.9, 0.95, 1.2, 1.3], "600 K": [1.3, 1.3, 1.3, 1.3], "900 K": [1.4, 1.4, 1.4, 1.2]}, "highest_power_factor_over_relaxation_time_1e10_W_per_m_K2_s": {"300 K": 5.5, "600 K": 9.9, "900 K": 9.9}, "doping_at_that_power_factor_per_cm3": {"300 K": 1e+20, "600 K": 2e+20, "900 K": 3e+20}, "seebeck_coefficient_at_that_power_factor_microvolt_per_K": {"300 K": -131, "600 K": -176, "900 K": -192}, "gap_of_these_bands_eV": 3.39}, "structure": {"cell": {"a": 10.585, "b": 11.229, "c": 7.64}, "sites": [["K", "4a", 0, 0.2026, 0], ["K", "8b", 0.2235, 0.4698, 0.0091], ["Sb", "4a", 0, 0.2552, 0.5009], ["S", "4a", 0, 0.07, 0.356], ["S", "4a", 0, 0.4106, 0.294], ["S", "8b", 0.1808, 0.2707, 0.6776]], "relaxed_in": "r²SCAN+rVV10", "starting_structure": "a measured one from the Crystallography Open Database"}, "ground_state": {"method": "r²SCAN+rVV10", "program": "dft", "energy_above_hull_meV_per_atom": 0, "magnetic_order": "none"}, "notes_on_the_results": {"notes": ["The bands are r²SCAN's, corrected by a fit to HSE06's own levels at 38 k-points. Near the edges the fit misses a point that is left out of it by about 3 meV, on average.", "The bands have a gap of 3.39 eV, against a gap of 2.69 eV in r²SCAN with spin–orbit coupling.", "Within 0.3 eV of their bottom, the conduction bands have minima at Γ (one valley), at Γ (one valley, 0.04 eV higher) and at the zone-boundary point k = (0, 1, 0.5) (one valley, shared by 2 bands, 0.25 eV higher). Here k is in the reciprocal axes of the conventional cell. Valleys with a barrier of under 15 meV between them count as one."]}, "run_times": {"this_property": ["r²SCAN single point, 2 runs (16 atoms): 19 s (3×3×3 k-mesh) and 39 s (96 k-points) on 4 vCPUs (AMD EPYC).", "r²SCAN single point with band energies (16 atoms, 3×3×3 k-mesh, bands at 33 k-points): 16 s on 16 vCPUs (AMD EPYC).", "r²SCAN single point with band energies (16 atoms, 3×3×3 k-mesh, bands at 4 k-points): 22 s on 4 vCPUs (AMD EPYC).", "r²SCAN+SOC single point with band energies, 5 runs (16 atoms, 3×3×3 k-mesh): from 10 s (bands at 8 k-points) to 48 s (bands at 52 k-points) on 16 vCPUs (AMD EPYC), summing to 1.8 min.", "Gaussian-process model of a hybrid's correction to the bands, 3 runs: 1 to 3 s each on 4 vCPUs (Intel Xeon), summing to 6 s.", "HSE06+SOC single point with band energies, 5 runs (16 atoms, 3×3×3 k-mesh, bands at 6 k-points, light settings): 76 s to 2.0 min each on 32 vCPUs (AMD EPYC), summing to 7.9 min.", "BoltzTraP2, band interpolation and Boltzmann transport (16 atoms, 36 bands, 60 irreducible k-points): 7 s on 4 vCPUs (Intel Xeon).", "BoltzTraP2, band interpolation and search for valleys (16 atoms, 36 bands, 60 irreducible k-points): 3 s on 4 vCPUs (Intel Xeon).", "Together these used 4.9 vCPU-hours."]}}